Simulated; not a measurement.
{"formula": "CaGdAgF6", "space_group": "P-6", "property": "magnetic ground state among collinear orders", "method": {"name": "r²SCAN", "program": "dft", "known_error": "On compounds whose moments are Gd's in our tests, it told rightly whether a magnet has a net moment or is an antiferromagnet in 74 of 88, and gave a net moment to 14 of the 68 antiferromagnets. Its competing phases and elements may have used any of our builds. Put on one zero, their energies agreed within 0.13 meV per atom in nine of ten, but about one magnetic run in fifty ended in another state."}, "notes": ["The moments are spins alone, and a site's is that within a sphere whose radius is about 0.4 of its atom's shortest bond.", "The gap of a halide in r²SCAN is typically 25 to 35% too narrow, by our tests."], "caution": "Some of these results are doubtful; see the notes after them.", "structure": {"cell": {"a": 6.147, "c": 3.54}, "sites": [["Ag", "1a", 0, 0, 0], ["Ca", "1d", "1/3", "2/3", 0.5], ["Gd", "1e", "2/3", "1/3", 0], ["F", "3j", 0.0778, 0.4106, 0], ["F", "3k", 0.3941, 0.2976, 0.5]], "relaxed_in": "r²SCAN", "starting_structure": "a calculated one, made by putting other elements into a structure from the Materials Project or the Crystallography Open Database and relaxing it with the learned potential PET-OMat"}, "values": {"magnetic_order": "antiferromagnetic", "kind_of_order_is_decided_in_this_method": false, "net_moment_μB_per_formula_unit": 0.0, "site_moments_μB": {"Gd": [6.88, -6.88]}, "list_of_orders": [{"order": "the ground state's order (spins opposed in all of the Gd–Gd pairs at 3.54 Å and none at 6.15 Å)", "energy_meV_per_magnetic_atom": -0.4}, {"order": "spins opposed in all of the Gd–Gd pairs at 3.54 Å and 2/3 at 6.15 Å", "energy_meV_per_magnetic_atom": -0.4}, {"order": "spins opposed in half of the Gd–Gd pairs at 3.54 Å and 2/3 at 6.15 Å", "energy_meV_per_magnetic_atom": -0.2}, {"order": "spins opposed in half of the Gd–Gd pairs at 3.54 Å and none at 6.15 Å", "energy_meV_per_magnetic_atom": -0.2}, {"order": "parallel spins", "energy_meV_per_magnetic_atom": 0}]}, "ground_state": {"method": "r²SCAN", "program": "dft", "energy_above_hull_meV_per_atom": 0}, "notes_on_the_results": {"notes": ["By their coarse meshes of k-points, the list's energies can be several meV off.", "The lowest orders that were compared lie within 1 meV per magnetic atom of each other, so in this method the crystal would order only below about 10 K, if at all, unless other pairs of spins couple more strongly.", "The crystal's relaxation moved far from the starting structure.", "The crystal's relaxation began in space group P3 with 9 atoms in the primitive cell, and ended within 0.03 Å of the higher symmetry of space group P-6.", "The magnetic order is undecided, since the lowest states are too close to rank with confidence. One of them has a net moment of 7.0 μB per formula unit, and the values are for another. Spins are opposed in all of the Gd–Gd pairs at 3.54 Å. The spins form alternating (001) layers, 3.5 Å apart.", "This is the lowest state found from six collinear starts. The list's distances and energies, per Gd, are from rougher runs with fewer k-points, on the structure relaxed from parallel spins. With the two compared states relaxed and with the full k-points, this state lies 0.4 meV per Gd below parallel spins. The list leaves out further states, from 0.0 up."]}}